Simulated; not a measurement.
{"material": "amorphous Ge₀.₆Al₀.₄O₁.₁N₀.₄₇ on 4H-SiC", "family": "amorphous insulators on GaN and silicon carbide", "design": {"channel": "4H-SiC", "host": "Ge", "guest": "Al", "share": 0.4, "nitrogen": 0.3}, "what": "one cell of amorphous Ge₀.₆Al₀.₄O₁.₁N₀.₄₇", "formula": "Al19Ge29N23O52", "method": "Quenched from the melt with the learned potential PET-MAD, which also gave the vibrations, and relaxed with its cell in r²SCAN (our DFT code). The gap with vibrations is from one snapshot, so its difference from the gap at rest is noisy. A gap is at Γ. It passes over one filled level for every 20 anions, and up to as many empty ones that are spread over fewer than ten atoms. The optical permittivity is from r²SCAN in VASP.", "check_against_measurements": {"summary": "Barriers for holes were compared with 18 photoemission values from three groups, mostly of simple oxides on GaN. A change of insulator within one group's values was 0.63 eV off, against 1.03 eV for predicting no change, but among the metal oxides alone it was hardly better than predicting no change. Barriers for electrons failed the same check (1.6 eV off, no better than no change), and oxynitrides, the interface's own dipole and the other properties are unchecked.", "properties": {"barrier for holes": {"bar": "missed, with an error in a change of 0.63 eV, where 0.5 was allowed and predicting no change gives 1.03", "least_change_taken_as_resolved": "0.65 eV"}}, "failed": {"barrier for electrons": "an error in a change of 1.63 eV, against a bar of 0.50 and 1.60 for predicting no change"}}, "known_limit": "Against 12 measured cases on GaN and SiC, ten of this method's conduction edges were within about 0.8 eV, as often high as low. MgO's was about 3 eV too low, and that of an oxide of Al and Ti 1.5 eV too high. So a change in the barrier for electrons between insulators was no better than predicting none.", "caveats": ["By our own rule, a cell is partly crystallised if its cations' strongest Bragg peak is over half a perfect crystal's. Glassy ones have 0.15 to 0.4 of it, and some lie between.", "The hybrid's gaps of these glasses can miss those of real films by about 2 eV either way. Silica's is 9.9 eV against a measured 8.9 (Afanas'ev and Stesmans, 2000), and MgO's barriers on GaN are 2.3 eV for holes and 0.1 for electrons, against a measured 1.2 and 2.8 (Supardan and colleagues, 2019)."], "quench_ps": 14.7, "partly_crystallised": false, "density_g_cm3": 3.451, "optical_permittivity_zz": 3.001, "gap_ev": {"r2scan": 2.713, "hse06": 3.736, "dielectric_dependent_pbe0": 5.263, "dielectric_dependent_pbe0_with_vibrations": 5.152}, "cations": {"Al": {"anions_around": 4.368, "median_bond_angstrom": 1.798}, "Ge": {"anions_around": 4.069, "median_bond_angstrom": 1.817}}, "largest_force_left_ev_angstrom": 0.024, "structure_from_learned_potential": {"lattice_angstrom": [[12.242, 0.0, 0.0], [0.0, 12.242, 0.0], [0.0, 0.0, 12.242]], "sites_fractional": [["Al", 0.4323, 0.5902, 0.8262], ["Ge", 0.542, 0.2282, 0.3612], ["O", 0.6693, 0.0298, 0.873], ["Al", 0.909, 0.7602, 0.1818], ["N", 0.9474, 0.162, 0.6478], ["N", 0.0062, 0.0222, 0.4539], ["N", 0.5457, 0.7856, 0.2976], ["Ge", 0.873, 0.1536, 0.014], ["Ge", 0.3301, 0.1592, 0.7825], ["N", 0.8297, 0.409, 0.1968], ["Ge", 0.401, 0.4625, 0.3026], ["N", 0.3238, 0.8934, 0.3101], ["Al", 0.4924, 0.3217, 0.8169], ["N", 0.0739, 0.4305, 0.8044], ["N", 0.4768, 0.1159, 0.2874], ["N", 0.2816, 0.0909, 0.4172], ["Ge", 0.7033, 0.9293, 0.7776], ["Ge", 0.1216, 0.4825, 0.9372], ["N", 0.6856, 0.6203, 0.2897], ["Ge", 0.7772, 0.9664, 0.1612], ["O", 0.446, 0.3347, 0.9628], ["O", 0.4743, 0.954, 0.4788], ["O", 0.9019, 0.5228, 0.6197], ["O", 0.817, 0.9861, 0.7075], ["Ge", 0.422, 0.836, 0.2234], ["Ge", 0.8082, 0.5402, 0.2799], ["O", 0.0973, 0.0632, 0.2694], ["O", 0.9869, 0.8502, 0.2602], ["Al", 0.3072, 0.4176, 0.5172], ["O", 0.8069, 0.4048, 0.9708], ["O", 0.5826, 0.7381, 0.5028], ["Al", 0.4719, 0.829, 0.7855], ["Ge", 0.1885, 0.3553, 0.7324], ["O", 0.1479, 0.1739, 0.5384], ["O", 0.567, 0.1795, 0.4934], ["Ge", 0.7239, 0.3026, 0.1854], ["O", 0.7417, 0.3388, 0.5456], ["N", 0.0076, 0.5065, 0.0314], ["Ge", 0.2382, 0.7082, 0.8467], ["Ge", 0.5265, 0.4589, 0.638], ["O", 0.2972, 0.6036, 0.7741], ["O", 0.5804, 0.6837, 0.0862], ["O", 0.5521, 0.3197, 0.6699], ["Al", 0.4609, 0.9666, 0.6208], ["O", 0.6303, 0.3028, 0.8894], ["Al", 0.4529, 0.6164, 0.0989], ["O", 0.3642, 0.2874, 0.5356], ["Ge", 0.9339, 0.4843, 0.7561], ["O", 0.3695, 0.8745, 0.6927], ["O", 0.6664, 0.0428, 0.2091], ["N", 0.857, 0.1896, 0.8718], ["N", 0.7695, 0.8218, 0.1681], ["O", 0.5207, 0.6896, 0.7535], ["Ge", 0.6215, 0.6977, 0.6389], ["O", 0.1657, 0.2113, 0.7506], ["Al", 0.0487, 0.8877, 0.7594], ["O", 0.3756, 0.7419, 0.1134], ["O", 0.281, 0.0455, 0.8539], ["O", 0.4531, 0.5781, 0.3665], ["Al", 0.5813, 0.868, 0.425], ["Al", 0.259, 0.9562, 0.7416], ["Al", 0.7287, 0.0699, 0.3588], ["O", 0.9087, 0.6257, 0.2261], ["Ge", 0.1372, 0.0849, 0.4083], ["N", 0.5831, 0.89, 0.6943], ["Ge", 0.7725, 0.3132, 0.8648], ["Al", 0.5306, 0.0567, 0.159], ["O", 0.9311, 0.2533, 0.4208], ["O", 0.4212, 0.5631, 0.966], ["O", 0.1935, 0.4124, 0.6062], ["O", 0.1346, 0.6373, 0.9257], ["N", 0.3979, 0.4905, 0.1599], ["O", 0.9936, 0.9476, 0.8735], ["O", 0.1819, 0.8299, 0.7971], ["N", 0.9038, 0.6096, 0.8362], ["O", 0.5004, 0.362, 0.3503], ["N", 0.7849, 0.8263, 0.8604], ["O", 0.7604, 0.7239, 0.6566], ["N", 0.9485, 0.7664, 0.0316], ["O", 0.3318, 0.3103, 0.7777], ["Ge", 0.8927, 0.8865, 0.9531], ["Ge", 0.8042, 0.3192, 0.4091], ["N", 0.8624, 0.0047, 0.0454], ["Ge", 0.6536, 0.7358, 0.1989], ["Ge", 0.8368, 0.1245, 0.7375], ["Ge", 0.3015, 0.1657, 0.5405], ["O", 0.4806, 0.9236, 0.8981], ["O", 0.3686, 0.7635, 0.8946], ["Ge", 0.9105, 0.3956, 0.0698], ["Ge", 0.7757, 0.4873, 0.5566], ["O", 0.6932, 0.9421, 0.4034], ["O", 0.8535, 0.0366, 0.2741], ["O", 0.4099, 0.5, 0.5758], ["O", 0.7762, 0.1207, 0.4892], ["O", 0.8203, 0.3932, 0.7555], ["O", 0.9738, 0.7851, 0.7023], ["O", 0.5966, 0.3383, 0.1381], ["O", 0.4967, 0.4704, 0.783], ["O", 0.2349, 0.4149, 0.9764], ["Al", 0.0878, 0.1279, 0.6646], ["Al", 0.4266, 0.8442, 0.0102], ["O", 0.5361, 0.1316, 0.0341], ["N", 0.7037, 0.2378, 0.3219], ["Ge", 0.3881, 0.0132, 0.3557], ["N", 0.4731, 0.9289, 0.1192], ["Al", 0.6481, 0.2358, 0.5957], ["O", 0.1249, 0.9898, 0.6879], ["Al", 0.5673, 0.6511, 0.3784], ["Al", 0.5632, 0.2737, 0.0185], ["Ge", 0.8559, 0.7355, 0.7629], ["Al", 0.3678, 0.4367, 0.0255], ["N", 0.3492, 0.0802, 0.6517], ["N", 0.6438, 0.5458, 0.6029], ["O", 0.4725, 0.1656, 0.8256], ["O", 0.7127, 0.1871, 0.7097], ["O", 0.9659, 0.2595, 0.0633], ["Al", 0.5361, 0.0593, 0.9071], ["N", 0.8148, 0.4693, 0.4117], ["Ge", 0.9835, 0.9799, 0.309], ["O", 0.284, 0.4349, 0.3785], ["Ge", 0.916, 0.1336, 0.5066], ["Ge", 0.9688, 0.6394, 0.9674], ["O", 0.7548, 0.2043, 0.0824]]}, "structure_after_r2scan": {"lattice_angstrom": [[12.184, 0.088, -0.142], [0.088, 12.03, 0.02], [-0.142, 0.02, 12.389]], "sites_fractional": [["Al", 0.4348, 0.5912, 0.8331], ["Ge", 0.5424, 0.2311, 0.3594], ["O", 0.6707, 0.0316, 0.8641], ["Al", 0.9058, 0.7586, 0.1803], ["N", 0.9491, 0.1589, 0.6488], ["N", 0.0094, 0.0201, 0.4528], ["N", 0.5369, 0.7907, 0.2946], ["Ge", 0.8728, 0.1524, 0.0129], ["Ge", 0.334, 0.1588, 0.7799], ["N", 0.8276, 0.4088, 0.1959], ["Ge", 0.3946, 0.4642, 0.304], ["N", 0.3116, 0.9034, 0.3064], ["Al", 0.4964, 0.3209, 0.8163], ["N", 0.0776, 0.4294, 0.8048], ["N", 0.4754, 0.1193, 0.284], ["N", 0.2812, 0.1046, 0.4136], ["Ge", 0.7049, 0.9268, 0.7742], ["Ge", 0.123, 0.4747, 0.9401], ["N", 0.6727, 0.6192, 0.2759], ["Ge", 0.7754, 0.9696, 0.1602], ["O", 0.4525, 0.3292, 0.961], ["O", 0.469, 0.9548, 0.478], ["O", 0.9029, 0.5223, 0.6184], ["O", 0.8166, 0.9835, 0.7044], ["Ge", 0.4062, 0.841, 0.2201], ["Ge", 0.8008, 0.5407, 0.2774], ["O", 0.0935, 0.0691, 0.271], ["O", 0.9851, 0.8505, 0.2566], ["Al", 0.3053, 0.4252, 0.5197], ["O", 0.811, 0.4076, 0.9688], ["O", 0.5849, 0.7398, 0.497], ["Al", 0.4758, 0.8224, 0.7888], ["Ge", 0.1942, 0.3603, 0.7323], ["O", 0.1478, 0.1733, 0.5407], ["O", 0.5673, 0.1821, 0.4909], ["Ge", 0.7233, 0.3006, 0.1856], ["O", 0.74, 0.3404, 0.544], ["N", 0.0112, 0.5018, 0.0338], ["Ge", 0.2415, 0.7024, 0.8551], ["Ge", 0.5266, 0.4655, 0.6422], ["O", 0.2964, 0.5961, 0.7806], ["O", 0.5583, 0.7077, 0.0755], ["O", 0.5525, 0.3224, 0.6696], ["Al", 0.4562, 0.9613, 0.6186], ["O", 0.6353, 0.3024, 0.8876], ["Al", 0.4397, 0.6145, 0.1026], ["O", 0.3633, 0.2929, 0.5422], ["Ge", 0.9374, 0.484, 0.7543], ["O", 0.3712, 0.8707, 0.6972], ["O", 0.6646, 0.0476, 0.2065], ["N", 0.8615, 0.1884, 0.8715], ["N", 0.7641, 0.8227, 0.165], ["O", 0.5238, 0.685, 0.7545], ["Ge", 0.6214, 0.7092, 0.6382], ["O", 0.1726, 0.2124, 0.7493], ["Al", 0.0517, 0.8874, 0.7669], ["O", 0.362, 0.7404, 0.117], ["O", 0.2924, 0.0435, 0.8547], ["O", 0.443, 0.5867, 0.3609], ["Al", 0.5765, 0.871, 0.4214], ["Al", 0.2614, 0.9514, 0.7483], ["Al", 0.7288, 0.0713, 0.3568], ["O", 0.9032, 0.6242, 0.2281], ["Ge", 0.1368, 0.0891, 0.4086], ["N", 0.5848, 0.8789, 0.6895], ["Ge", 0.7765, 0.3157, 0.863], ["Al", 0.5264, 0.0568, 0.1567], ["O", 0.9315, 0.2547, 0.4262], ["O", 0.422, 0.5562, 0.9708], ["O", 0.1924, 0.42, 0.6077], ["O", 0.1379, 0.6329, 0.9322], ["N", 0.3925, 0.485, 0.1616], ["O", 0.993, 0.9466, 0.8782], ["O", 0.1862, 0.8288, 0.8082], ["N", 0.9081, 0.6084, 0.8363], ["O", 0.5017, 0.3684, 0.3541], ["N", 0.7859, 0.824, 0.8594], ["O", 0.7644, 0.725, 0.6548], ["N", 0.9458, 0.7631, 0.034], ["O", 0.3369, 0.3128, 0.7764], ["Ge", 0.8914, 0.8849, 0.9544], ["Ge", 0.8025, 0.3206, 0.4114], ["N", 0.8603, 0.0036, 0.0462], ["Ge", 0.6427, 0.7455, 0.1953], ["Ge", 0.8395, 0.1232, 0.7376], ["Ge", 0.302, 0.1694, 0.5416], ["O", 0.5002, 0.9089, 0.9029], ["O", 0.3797, 0.7522, 0.8961], ["Ge", 0.9109, 0.3949, 0.073], ["Ge", 0.7729, 0.4912, 0.5564], ["O", 0.6892, 0.943, 0.3985], ["O", 0.852, 0.038, 0.2732], ["O", 0.4096, 0.5086, 0.5762], ["O", 0.7782, 0.1174, 0.4868], ["O", 0.823, 0.3933, 0.754], ["O", 0.9784, 0.7844, 0.7071], ["O", 0.5939, 0.3354, 0.1372], ["O", 0.4995, 0.4712, 0.7856], ["O", 0.2379, 0.4037, 0.9772], ["Al", 0.0915, 0.1285, 0.6662], ["Al", 0.4543, 0.8242, 0.0166], ["O", 0.5403, 0.1261, 0.0303], ["N", 0.704, 0.2385, 0.3216], ["Ge", 0.383, 0.0207, 0.3513], ["N", 0.4659, 0.9291, 0.1186], ["Al", 0.6465, 0.2386, 0.5952], ["O", 0.1271, 0.9886, 0.6952], ["Al", 0.5615, 0.6539, 0.3731], ["Al", 0.5741, 0.2686, 0.0153], ["Ge", 0.8593, 0.7348, 0.7625], ["Al", 0.3718, 0.4272, 0.0269], ["N", 0.3501, 0.0787, 0.6503], ["N", 0.6433, 0.5512, 0.6056], ["O", 0.4777, 0.1622, 0.8216], ["O", 0.7156, 0.189, 0.7069], ["O", 0.9652, 0.2552, 0.0684], ["Al", 0.5382, 0.0531, 0.9063], ["N", 0.8075, 0.4735, 0.4108], ["Ge", 0.984, 0.9803, 0.3093], ["O", 0.2805, 0.4362, 0.3811], ["Ge", 0.9176, 0.1306, 0.5087], ["Ge", 0.9707, 0.636, 0.9687], ["O", 0.7516, 0.2076, 0.076]]}, "run_times": ["r²SCAN and HSE06 on the channel's crystal in our DFT code (8 atoms): 8 s on 16 vCPUs (Intel Xeon).", "melt, quench and vibrations of the glass with PET-MAD, 6 runs (123 atoms): 1,290 to 2,899 s each on 4 vCPUs (AMD EPYC, Intel Xeon).", "r²SCAN relaxation of the glass in our DFT code, 6 runs (123 atoms): 88 to 394 s each on 16 vCPUs (AMD EPYC, Intel Xeon).", "levels of the glass in our DFT code, once with HSE06 and twice with dielectric-dependent PBE0, 6 runs (123 atoms): 463 to 954 s each on 16 vCPUs (AMD EPYC, Intel Xeon).", "melt and quench of the insulator on the channel with PET-MAD, 10 runs (294 atoms): 777 to 1,402 s each on 16 vCPUs (AMD EPYC, Intel Xeon).", "r²SCAN relaxation of the stack in our DFT code, 10 runs (390 atoms): 213 to 458 s each on 16 vCPUs (AMD EPYC, Intel Xeon)."]}